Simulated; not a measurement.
{"formula": "Sn2TeSe", "space_group": "R-3m", "property": "plasma frequency and Fermi velocity", "method": {"name": "r²SCAN+rVV10", "program": "The DFT code and BoltzTraP2 26.3.1", "known_error": "In our tests on 28 metals, its plasma frequencies missed the measured ones by 13% in the median and were mostly too high, most of all in the magnets Fe and FeSn, at 1.7 and 2.6 times the measured."}, "notes": ["The remaining notes are on the crystal's structure and ground state.", "The ground state's two gaps alone don't show whether spin–orbit coupling has inverted the bands."], "caution": "Some of these results are doubtful; see the notes after them.", "values": {"plasma_frequency_eV": null, "rms_fermi_velocity_1e5_m_per_s": null, "resistivity_times_mean_free_path_1e-16_ohm_m2": null}, "structure": {"cell": {"a": 4.359, "c": 21.273}, "sites": [["Sn", "6c", 0, 0, 0.2445], ["Te", "3a", 0, 0, 0], ["Se", "3b", 0, 0, 0.5]], "relaxed_in": "r²SCAN+rVV10", "starting_structure": "a calculated one from the Alexandria database"}, "ground_state": {"method": "r²SCAN+rVV10", "program": "dft", "energy_above_hull_meV_per_atom": 31, "magnetic_order": "none"}, "notes_on_the_results": {"notes": ["The sums over the Fermi surface are at 300 K, without spin–orbit coupling. The plasma frequency is Drude's, unscreened. All electrons are taken to have one mean free path λ, which isn't calculated. Correlations that make electrons heavier are left out. The figures below failed a check, so they are only a guide, and aren't given as values.", "The plasma frequency is 0.37 eV in the ab plane and 0.39 along c, with a root mean square of 0.38. The root-mean-square velocity is 4.89 × 10⁵ m/s. On their own k-mesh, these sums have 0.007 states per eV and atom at the Fermi level.", "The resistivity times λ is 1900 × 10⁻¹⁶ Ω m² in the ab plane and 1700 along c, with a harmonic mean of 1800. A product of over 999 isn't given as a value, since it is only rough, and the k-mesh's noise can make it far too low.", "With under 0.02 states per eV and atom at the Fermi level the sums are unsure, since the k-meshes may miss or misjudge such small pockets of carriers.", "These figures aren't settled: between the two densest k-meshes that were used, the lowest, the middle and the highest plasma frequency differ by 0.04, 0.04 and 0.05 eV, and their root mean square by 12%.", "These figures fail our check of the slopes at some points, where the interpolated ones are about 10% too shallow.", "The remaining notes are on the crystal's structure and ground state.", "The ground state's bands, in r²SCAN+rVV10, touch or overlap only slightly, and that functional can close a real gap."]}, "run_times": {"this_property": ["r²SCAN+rVV10 single point with band energies, 7 runs (4 atoms, 196 k-points): from 9 s (bands at 88 k-points) to 15 s (bands at 320 k-points) on 4 vCPUs (AMD EPYC), summing to 85 s.", "r²SCAN+rVV10 single point with band energies, 6 runs (4 atoms, 196 k-points): from 5 s (bands at 512 k-points) to 30 s (bands at 3,824 k-points) on 16 vCPUs (AMD EPYC), summing to 2.1 min.", "BoltzTraP2, band interpolation and Boltzmann transport, 4 runs (4 atoms, 2 bands): from 2 s (88 irreducible k-points) to 11 s (1,248 irreducible k-points) on 4 vCPUs (AMD EPYC), summing to 20 s.", "BoltzTraP2, band interpolation and Boltzmann transport, 2 runs (4 atoms, 2 bands): 65 s (3,818 irreducible k-points) and 9.5 min (11,473 irreducible k-points) on 32 vCPUs (AMD EPYC).", "Together these used 6.3 vCPU-hours."]}}